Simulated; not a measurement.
{"formula": "Sr2MnAsO6", "space_group": "I4/m", "property": "lattice thermal conductivity", "of": {"temperature_K": 600}, "method": {"name": "the phonons' Boltzmann equation with three-phonon, four-phonon and isotope scattering but none by spins, and wave-like tunnelling between branches, on forces from r²SCAN+U", "program": "The DFT code, phono3py 4.13 and FourPhonon 1.3, with our own scripts for the force constants", "known_error": "In our test of r²SCAN near 300 K on 7 crystals with such strongly damped phonons, it was typically a factor of 1.4 from the measured value, and mostly too low. None of those was a metal or a magnet, or held hydrogen."}, "notes": ["The crystal is taken as perfectly ordered, and any mixing of its elements on one kind of site, as in a solid solution, would usually lower the conductivity, and greatly if their masses differ widely.", "The conductivity is a mean over directions, for the perfect lattice as it is at 0 K, whether or not that survives to this temperature.", "The force constants were fitted to the forces in 128 randomly displaced supercells, with Born charges found by perturbation theory with PBEsol+U, on the crystal as relaxed in that, with a U of 3.9 eV on Mn.", "The forces are those of the ferromagnetic state that was calculated, at 0 K. Heat that the spins carry is left out, and so is their scattering of phonons. That scattering would lower the lattice's part, above all where the spins are disordered. In our test at 300 K, MnF₂, MnO and MnTe, and NiO and Fe₂O₃ with a U, came out at 0.7 to 1.4 times their measured conductivities, but Cr₂O₃ at 3.4 times.", "The strongest bonds set the cubic forces' share, which says little of a loosely held atom.", "The carriers' medians are weighted by the heat that each mode carries, and that of the free path needn't be the product of the other two. These medians follow whichever modes still carry the heat, so more scattering can raise them.", "Branches are counted from the lowest at each wavevector.", "The phonons' mesh has 810 wavevectors, and a listed mode's share of the heat is that of all its equivalent wavevectors together. The modes nearest Γ also stand for the longer waves that the mesh misses, so their shares, and those of the lowest frequencies, depend on the mesh. The four-phonon rates are sampled at random, so the lifetime and share of a mode that is scattered mostly that way can be far off.", "Tunnelling between branches is in the conductivity, and is left out of the shares of the heat and of the medians.", "An element's sites are numbered in the order in which the structure lists them.", "The heat capacity and the diffusivity too are the vibrations' alone.", "Wavevectors q are in the reciprocal axes of the conventional cell.", "The remaining notes are on the crystal's structure and ground state.", "In our tests on oxides, the gap in r²SCAN with a U missed measured ones by 0.5 eV on average, and was about as often too wide as too narrow.", "r²SCAN+U can choose the wrong magnetic order, or give one to a crystal that really has none."], "caution": "Some of these results are doubtful; see the notes after them.", "values": {"conductivity_W_per_m_K": 2.8, "conductivity_by_axis_W_per_m_K": {"a": 3.2, "b": 3.2, "c": 2.1}, "isotopically_pure_conductivity_W_per_m_K": 2.8, "conductivity_in_100_nm_grains_W_per_m_K": 2.5, "conductivity_by_axis_within_one_100_nm_grain_W_per_m_K": {"a": 2.8, "b": 2.8, "c": 1.9}, "frequency_below_which_heat_is_carried_in_100_nm_grains_cm-1": {"50%": 97, "90%": 345}, "percent_of_heat_by_the_lowest_three_branches_in_100_nm_grains": 61, "lattice_thermal_diffusivity_mm2_per_s": 0.84, "isochoric_heat_capacity_MJ_per_m3_K": 3.38, "heat_carriers": {"median_free_path_nm": 7.1, "median_speed_km_per_s": 3.2, "median_lifetime_ps": 2.2, "percent_of_heat_capacity_that_carries_half_the_heat": 0.96}, "frequency_below_which_heat_is_carried_cm-1": {"50%": 83, "90%": 310}, "percent_of_heat_by_frequency_cm-1": {"0 to 50": 19, "50 to 100": 40, "100 to 150": 11, "150 to 200": 10, "200 to 250": 7, "250 to 300": 2, "300 to 350": 2, "350 to 400": 2, "400 to 450": 1, "450 to 500": 1, "over 500": 4}, "percent_of_heat_by_branch": {"1": 18, "2": 26, "3": 22, "4": 2, "5": 2, "6": 2, "7 to 30": 29}, "modes_that_carry_the_most_heat": [{"branch": 3, "at": "q = (1/9, 0, 0)", "equivalent_wavevectors": 4, "frequency_cm-1": 51, "speed_km_per_s": 7.2, "lifetime_ps": 8.3, "percent_of_heat": 6.1}, {"branch": 3, "at": "q = (1/9, 0, 1/5)", "equivalent_wavevectors": 8, "frequency_cm-1": 71, "speed_km_per_s": 6.2, "lifetime_ps": 3.5, "percent_of_heat": 3.8}, {"branch": 2, "at": "q = (1/9, 0, 0)", "equivalent_wavevectors": 4, "frequency_cm-1": 29, "speed_km_per_s": 4.0, "lifetime_ps": 14, "percent_of_heat": 3.2}, {"branch": 3, "at": "q = (1/9, 1/9, 0)", "equivalent_wavevectors": 4, "frequency_cm-1": 69, "speed_km_per_s": 6.6, "lifetime_ps": 5.0, "percent_of_heat": 2.8}, {"branch": 2, "at": "q = (1/9, 0, 1/5)", "equivalent_wavevectors": 8, "frequency_cm-1": 43, "speed_km_per_s": 3.8, "lifetime_ps": 6.8, "percent_of_heat": 2.7}, {"branch": 1, "at": "q = (1/9, 0, 0)", "equivalent_wavevectors": 4, "frequency_cm-1": 27, "speed_km_per_s": 3.8, "lifetime_ps": 13, "percent_of_heat": 2.6}, {"branch": 2, "at": "q = (1/9, 1/9, 0)", "equivalent_wavevectors": 4, "frequency_cm-1": 45, "speed_km_per_s": 4.4, "lifetime_ps": 9.7, "percent_of_heat": 2.4}, {"branch": 2, "at": "q = (1/9, 1/9, 1/5)", "equivalent_wavevectors": 8, "frequency_cm-1": 55, "speed_km_per_s": 4.1, "lifetime_ps": 5.5, "percent_of_heat": 2.2}], "heat_capacity_weighted_anharmonic_linewidth_percent_of_frequency": 6.1, "cubic_forces_at_classical_thermal_displacements_percent_of_harmonic": 20, "four_phonon_percent_of_heat_carrying_phonons_scattering": 18, "tunnelling_percent_of_conductivity": 25}, "structure": {"cell": {"a": 5.341, "c": 8.052}, "sites": [["Sr", "4d", 0, 0.5, 0.25], ["Mn", "2a", 0, 0, 0], ["As", "2b", 0, 0, 0.5], ["O", "4e", 0, 0, 0.2766], ["O", "8h", 0.2251, 0.2824, 0]], "relaxed_in": "r²SCAN+U (U = 1.7 eV on Mn)", "starting_structure": "a calculated one from the Alexandria database"}, "ground_state": {"method": "r²SCAN+U", "program": "dft", "energy_above_hull_meV_per_atom": 99, "magnetic_order": "ferromagnetic"}, "notes_on_the_results": {"notes": ["The conductivity would be 17% higher without four-phonon scattering, and unchanged in the relaxation-time approximation.", "Our own correction for the longest sound waves, which phono3py's mesh samples poorly, gives 10% of the conductivity.", "The grains' walls are taken to scatter every phonon. The conductivity in grains includes 0.69 W/(m K) of tunnelling, which was calculated again with the walls' scattering added to the modes' widths. The values by axis within one grain include tunnelling.", "Tunnelling isn't calculated again for the mean values without four-phonon scattering and with one isotope of each element, but is held at 0.69 W/(m K).", "By the fitted force constants, the lowest optical mode at Γ is 113 cm⁻¹, with 95% of its kinetic energy on O (55% on O2 and 40% on O1); and the lowest mode of the waves that double the cell, at q = (1/2, 0, 1/2), is 97 cm⁻¹, with 65% of its kinetic energy on Sr, 20% on O (15% on O2) and 15% on As. A mode can be low because its atoms are heavy, so these shares needn't show which atom is held most loosely.", "At 600 K its phonons are strongly damped. Heat then also shifts their frequencies, which is left out, and can change the value by a third or more.", "A separate calculation of its harmonic spectrum, by frozen waves, found no imaginary mode at its own wavevectors.", "The remaining notes are on the crystal's structure and ground state.", "The gap depends on the magnetic order: on the k-points of the final runs in r²SCAN+U, an order with opposed spins at +11.3 meV per Mn has a gap about 0.5 eV wider than the given order's."]}, "run_times": {"this_property": ["Drawing of randomly displaced supercells: 1 s on 4 vCPUs (AMD EPYC).", "r²SCAN+U single point, 128 runs (spin-polarised): from 10 s (30 atoms, 18 k-points) to 63 s (50 atoms, 30 k-points) on 16 vCPUs (Intel Xeon), summing to 55 min.", "r²SCAN+U single point, 4 runs (30 atoms, 12 k-points, spin-polarised): 38 to 40 s each on 4 vCPUs (Intel Xeon), summing to 2.6 min.", "PBEsol+U single point, 6 runs (10 atoms, spin-polarised): from 6 s (4×4×4 k-mesh, light settings) to 19 s (8×8×8 k-mesh) on 4 vCPUs (Intel Xeon), summing to 67 s.", "PBEsol+U search for the lowest filling of the orbitals, 2 runs (10 atoms, 3×3×3 k-mesh, spin-polarised, light settings): 4 to 5 s each on 4 vCPUs (Intel Xeon).", "PBEsol+U relaxation (10 atoms, 6×6×6 k-mesh, spin-polarised, 6 steps): 10 s on 16 vCPUs (Intel Xeon).", "PBEsol+U single point with band energies (10 atoms, 300 k-points, bands at 150 k-points, spin-polarised): 10 s on 16 vCPUs (Intel Xeon).", "PBEsol+U single point with band energies, 2 runs (10 atoms, 300 k-points, spin-polarised): 16 s (bands at 23 k-points) and 16 s (bands at 15 k-points) on 4 vCPUs (Intel Xeon).", "PBEsol+U DFPT permittivity and Born charges with their ground state (10 atoms, 6×6×6 k-mesh, further k-points of its own for the field's response, spin-polarised): 23 s on 16 vCPUs (Intel Xeon).", "phono3py and FourPhonon, phonon Boltzmann transport with three-phonon scattering and randomly sampled four-phonon processes, after a fit of force constants to given forces (10 atoms, 810 three-phonon q-points): 3.2 min on 16 vCPUs (AMD EPYC).", "Together these used 16 vCPU-hours."]}}